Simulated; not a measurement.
{"formula": "AuAsO4", "space_group": "C2/c", "property": "core-level binding energy in X-ray photoemission", "of": {"line": "As 3d5/2"}, "method": {"name": "HSE06 without the valence electrons' spin–orbit coupling, with a core electron taken out of one atom in a supercell of 48 atoms, and the valence electrons relaxed (ΔSCF)", "program": "dft", "known_error": "In our tests without moments, this calculation in HSE06 put 15 measured lines of elements past Ti too low by 0.4 to 2.8 eV, so only differences between one element's crystals should be set against measurements."}, "notes": ["The hole leaves the supercell charged. The DFT code adds 0.58 eV for its periodic images, with the electrons' permittivity of 3.4 to 4.5 that it gives in r²SCAN.", "Counted from the valence band's top, an energy tells as much of that top as of the atom's charge, and a spectrum that is counted from the Fermi level would lie higher.", "The energies are the calculation's own, with no measured line to set their scale. In the supercell, the DFT code's search for a lower state of the electrons was off. Satellites, vibrations and surfaces are left out.", "The remaining notes are on the crystal's structure and ground state.", "In our tests on compounds of Rh, Ir, Pd, Pt or Au with oxygen or a halogen, the gap in r²SCAN was typically 30 to 50% narrower than HSE06's, which may itself be too wide."], "values": {"binding_energy_from_the_valence_band_top_eV": 41.69, "counted_from": "the valence band's top"}, "structure": {"cell": {"a": 8.031, "b": 5.879, "c": 7.849, "beta": 96.33}, "sites": [["Au", "4c", 0.25, 0.25, 0], ["As", "4e", 0, 0.0658, 0.25], ["O", "8f", 0.0212, 0.2291, 0.0743], ["O", "8f", 0.1808, 0.0861, 0.7826]], "relaxed_in": "r²SCAN", "starting_structure": "a calculated one from the Materials Project"}, "ground_state": {"method": "r²SCAN", "program": "dft", "energy_above_hull_meV_per_atom": 0, "magnetic_order": "none"}, "notes_on_the_results": {"notes": ["The same calculation in plain r²SCAN gives 43.39 eV. Part of that difference is the core's own, and alike in all of the element's crystals."]}, "run_times": {"this_property": ["HSE06 single point (12 atoms, 36 k-points): 15 s on 16 vCPUs (AMD EPYC).", "r²SCAN DFPT permittivity and Born charges with their ground state (12 atoms, 100 k-points, further k-points of its own for the field's response): 15 s on 16 vCPUs (AMD EPYC).", "pydefect, image-charge correction: 2 s on 4 vCPUs (AMD EPYC).", "HSE06 ΔSCF core-level binding energy from a ground state and a spin-polarised core-hole run (48 atoms, 9 k-points): 18 min on 16 vCPUs (AMD EPYC).", "r²SCAN single point (12 atoms, 36 k-points): 8 s on 4 vCPUs (AMD EPYC).", "r²SCAN ΔSCF core-level binding energy from a ground state and a spin-polarised core-hole run (48 atoms, 9 k-points): 45 s on 16 vCPUs (AMD EPYC).", "Together these used 5.2 vCPU-hours."]}}